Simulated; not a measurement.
{"formula": "Ba3W2O9", "space_group": "R-3m", "property": "dielectric response", "method": {"name": "r²SCAN perturbation theory, at 0 K", "program": "dft", "known_error": "In our tests against measurements, in r²SCAN, electronic permittivities under 5, in transition metals' compounds, were typically 10% off (4 crystals)."}, "notes": ["The indices and the reflectance, at normal incidence, hold well below the gap and above the vibrations, and the polarisability is by Clausius and Mossotti's relation. A single permittivity is a mean over directions, and the single index and the reflectance follow from the mean electronic permittivity. The principal indices are listed lowest first, and the birefringence is their spread.", "Tensors have x along a and y in the plane of a and b, and a Born tensor is that of the atom at its site's listed position, with a row for each direction of the field. An element's sites are numbered in the structure's order.", "The listed frequencies are harmonic, at Γ and transverse, with each degenerate set given once, and a negative one is imaginary. Stability away from Γ wasn't calculated.", "The values leave out spin–orbit coupling.", "The remaining notes are on the crystal's structure and ground state.", "In a wide-gap oxide of Ti, V, Nb, Ta, Mo or W, the gap in r²SCAN is typically 0 to 15% below the measured edge of absorption, by our tests."], "structure": {"cell": {"a": 5.742, "c": 20.9}, "sites": [["Ba", "3a", 0, 0, 0], ["Ba", "6c", 0, 0, 0.2122], ["W", "6c", 0, 0, 0.3944], ["O", "9e", 0.5, 0, 0], ["O", "18h", 0.1584, 0.8416, 0.5624]], "relaxed_in": "r²SCAN", "starting_structure": "a calculated one from the Open Quantum Materials Database"}, "values": {"static_permittivity": null, "electronic_permittivity": 4.49, "ionic_permittivity": null, "refractive_index": 2.12, "principal_refractive_indices": [2.03, 2.163, 2.163], "birefringence": 0.133, "reflectance_below_the_gap": 0.129, "electronic_polarisability_Å3_per_formula_unit": 25.5, "static_permittivity_tensor": null, "electronic_permittivity_tensor": [[4.68, 0, 0], [0, 4.68, 0], [0, 0, 4.12]], "born_charges_e": [{"site": "Ba1", "mean": 2.72, "tensor": [[3.17, 0, 0], [0, 3.17, 0], [0, 0, 1.82]]}, {"site": "Ba2", "mean": 3.05, "tensor": [[2.95, 0, 0], [0, 2.95, 0], [0, 0, 3.26]]}, {"site": "W", "mean": 6.95, "tensor": [[7.55, 0, 0], [0, 7.55, 0], [0, 0, 5.74]]}, {"site": "O1", "mean": -2.92, "tensor": [[-1.8, 0, 0], [0, -4.45, 1.88], [0, 1.34, -2.51]]}, {"site": "O2", "mean": -2.33, "tensor": [[-2.86, 0.68, 0.68], [0.68, -2.08, -0.39], [0.93, -0.53, -2.05]]}], "infrared_active_frequencies_cm-1": [-73, 98, 107, 114, 132, 140, 293, 329, 418, 437, 518, 590, 716, 868], "permittivity_that_each_adds": null, "other_optical_frequencies_cm-1": [93, 104, 134, 157, 184, 193, 288, 297, 371, 440, 711, 864], "highest_polar_longitudinal_frequency_cm-1": 882}, "ground_state": {"method": "r²SCAN", "program": "dft", "energy_above_hull_meV_per_atom": 0, "magnetic_order": "none"}, "notes_on_the_results": {"notes": ["The static permittivity is too unsure to count as a result. A vibration at Γ is imaginary, at 73i cm⁻¹, so in r²SCAN the crystal would distort, unless zero-point motion or heat holds it. The ions' response holds only at a minimum. Moving the atoms along the vibration at 73i cm⁻¹ would lower the space group to Cm or C2, or further, depending on how its components are combined. From the electrons and the real vibrations alone, the static permittivity would be 14.9 in the plane of a and b and 19.6 along c, with a mean of 16.5.", "The lowest optical vibration's kinetic energy is 89% O, and the highest one's 99% O.", "By site, the lowest vibration's kinetic energy is 78% O1 and 11% O2.", "The structure's symmetry forbids piezoelectricity."]}, "run_times": {"this_property": ["r²SCAN DFPT Γ-point phonons, permittivity and Born charges with their ground state (14 atoms, 4×4×4 k-mesh, further k-points of its own for the field's response): 25 s on 16 vCPUs (AMD EPYC)."]}}